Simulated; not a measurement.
{"formula": "MnAl2Te4", "space_group": "I-42m", "property": "orbital make-up of the electronic states", "method": {"name": "r²SCAN+rVV10, with Löwdin's projections of the states", "program": "our DFT code", "known_error": "In our tests on 61 crystals, our DFT code and VASP agreed within 0.05 eV on a centre and 1 point on a share nine times in ten, but another choice of orbitals often changes a share by 10 to 60% of itself, and typically moves a centre by 0.1 eV, or by 0.3 for an early metal's d and 0.7 for a metal's p."}, "notes": ["Our DFT code projects the states on free atoms' orbitals, made orthogonal by Löwdin's method, and our own script averages over energy, so counts and shares are approximate.", "A shell's centre is the mean energy of the middle 80% of its filled states, over all its element's atoms, and its marks are the means around their 10% and 90% points. Its count includes its share of the bonds, so a formally empty shell has one too.", "Energies are from the valence-band top, and states are counted down to −12 eV, or −17 for Al 3p, Te 5s and Te 5p. A shell may have gaps between its marks, so its centre is a mean and needn't be a level. Weight in a distant band can pull a mark far out, and the centre too.", "The shares of the highest filled and the lowest empty state are means over any states that are degenerate with them. Those within 0.3 eV can differ, since a flatter band nearby can outweigh that state.", "The rest of the states lies in shells that aren't named, such as most elements' outer s, or in no orbital, as between the atoms. Most metals' empty p shells aren't projected on, so their neighbours' counts and shares take in part of that weight.", "These states are calculated without spin–orbit coupling, which would split Te 5p.", "The remaining notes are on the crystal's structure and ground state.", "A real form can lie above another if it is made at high pressure or temperature. DFT can also misrank two forms, as r²SCAN puts rutile above anatase, and hcp Co above bcc.", "Without a U, the gap in r²SCAN+rVV10 of a compound with moments on an open d shell can be several times too narrow.", "With spin–orbit coupling a gap in r²SCAN+rVV10 is usually too narrow, so it needn't be nearer the real one than the gap without.", "r²SCAN+rVV10 can choose the wrong magnetic order, or give one to a crystal that really has none."], "caution": "The crystal's structure or ground state is in some doubt; see the notes after the results.", "structure": {"cell": {"a": 5.929, "c": 12.43}, "sites": [["Mn", "2a", 0, 0, 0], ["Al", "4d", 0, 0.5, 0.25], ["Te", "8i", 0.2305, 0.2305, 0.3784]], "relaxed_in": "r²SCAN+rVV10", "starting_structure": "a calculated one from the Materials Project"}, "values": {"filled_shells": {"Mn 3d": {"electrons_per_atom": 5.4, "centre_eV": -3.05, "lower_mark_eV": -3.8, "upper_mark_eV": -1.3}, "Al 3p": {"electrons_per_atom": 1.8, "centre_eV": null, "lower_mark_eV": null, "upper_mark_eV": -1.6}, "Te 5s": {"electrons_per_atom": 1.7, "centre_eV": -10.94, "lower_mark_eV": -11.6, "upper_mark_eV": -7.3}, "Te 5p": {"electrons_per_atom": 4.5, "centre_eV": -2.32, "lower_mark_eV": -4.7, "upper_mark_eV": -0.5}}, "shares_within_0.3_eV_of_the_valence_band_top_percent": {"Te 5p": 84, "Mn 3d": 10, "Al 3p": 2, "Te 5s": 1, "the rest": 3}, "shares_within_0.3_eV_of_the_conduction_band_bottom_percent": {"Mn 3d": 46, "Te 5p": 17, "Al 3p": 7, "the rest": 30}, "shares_of_the_highest_filled_state_percent": {"Te 5p": 83, "Mn 3d": 13, "Te 5s": 1, "Al 3p": 1, "the rest": 3}, "shares_of_the_lowest_empty_state_percent": {"Mn 3d": 39, "Te 5p": 22, "Al 3p": 1, "the rest": 38}}, "ground_state": {"method": "r²SCAN+rVV10", "program": "our DFT code", "energy_above_hull_meV_per_atom": 10, "magnetic_order": "antiferromagnetic"}, "notes_on_the_results": {"notes": ["Part of Al 3p lies far down, among the s bands, which pull its lower mark down to −11.0 eV, and can pull its centre too, which comes out at −4.76 eV, so neither is given as a value.", "The remaining notes are on the crystal's structure and ground state.", "The crystal lies 10 meV per atom above another structure of this formula, one built by analogy with a form of MnIn₂Te₄, in space group I-4."]}, "run_times": {"this_property": ["Our DFT code, r²SCAN+rVV10 single point with density of states (14 atoms, 5×5×5 k-mesh, 11×11×11 k-mesh for the density of states, spin-polarised): 5.4 min on 16 vCPUs (AMD EPYC)."]}}